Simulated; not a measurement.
{"formula": "MgGa2O4", "space_group": "Imma", "property": "lattice thermal conductivity", "of": {"temperature_K": 600}, "method": {"name": "the phonons' Boltzmann equation with three-phonon, four-phonon and isotope scattering, and wave-like tunnelling between branches, on forces from r²SCAN", "program": "The DFT code, phono3py 4.13 and FourPhonon 1.3, with our own scripts for the force constants", "known_error": "In our test of r²SCAN near 300 K on 44 crystals that are bonded in three dimensions, it lay typically 13% above single crystals' measured values and 50% above polycrystals', and one in ten was off by a factor of 2."}, "notes": ["The crystal is taken as perfectly ordered, and any mixing of its elements on one kind of site, as in a solid solution, would usually lower the conductivity, and greatly if their masses differ widely.", "The conductivity is a mean over directions, for the perfect lattice as it is at 0 K, whether or not that survives to this temperature.", "The force constants were fitted to the forces in 100 randomly displaced supercells, with Born charges found by perturbation theory with r²SCAN.", "The strongest bonds set the cubic forces' share, which says little of a loosely held atom.", "The carriers' medians are weighted by the heat that each mode carries, and that of the free path needn't be the product of the other two. These medians follow whichever modes still carry the heat, so more scattering can raise them.", "Branches are counted from the lowest at each wavevector.", "The phonons' mesh has 630 wavevectors, and a listed mode's share of the heat is that of all its equivalent wavevectors together. The modes nearest Γ also stand for the longer waves that the mesh misses, so their shares, and those of the lowest frequencies, depend on the mesh.", "Tunnelling between branches is in the conductivity, and is left out of the shares of the heat and of the medians.", "The grains' walls are taken to scatter every phonon. The values by axis within one grain have the bulk crystal's tunnelling.", "An element's sites are numbered in the order in which the structure lists them.", "Wavevectors q are in the reciprocal axes of the conventional cell.", "The remaining notes are on the crystal's structure and ground state.", "The gap in r²SCAN is typically 20 to 30% too narrow, by our tests."], "caution": "The crystal's structure or ground state is in some doubt; see the notes after the results.", "values": {"conductivity_W_per_m_K": 13, "conductivity_by_axis_W_per_m_K": {"a": 14, "b": 13, "c": 12}, "isotopically_pure_conductivity_W_per_m_K": 13, "conductivity_in_100_nm_grains_W_per_m_K": 7.4, "conductivity_by_axis_within_one_100_nm_grain_W_per_m_K": {"a": 8.0, "b": 7.4, "c": 6.8}, "frequency_below_which_heat_is_carried_in_100_nm_grains_cm-1": {"50%": 110, "90%": 312}, "percent_of_heat_by_the_lowest_three_branches_in_100_nm_grains": 72, "lattice_thermal_diffusivity_mm2_per_s": 3.4, "isochoric_heat_capacity_MJ_per_m3_K": 3.76, "heat_carriers": {"median_free_path_nm": 78, "median_speed_km_per_s": 4.4, "median_lifetime_ps": 15, "percent_of_heat_capacity_that_carries_half_the_heat": 0.41}, "frequency_below_which_heat_is_carried_cm-1": {"50%": 82, "90%": 228}, "percent_of_heat_by_frequency_cm-1": {"0 to 50": 22, "50 to 100": 41, "100 to 150": 22, "150 to 200": 3, "200 to 250": 3, "250 to 300": 3, "300 to 350": 1, "over 350": 5}, "percent_of_heat_by_branch": {"1": 22, "2": 39, "3": 23, "4": 2, "5": 1, "6": 0, "7 to 42": 12}, "modes_that_carry_the_most_heat": [{"branch": 2, "at": "q = (1/9, 0, 0)", "equivalent_wavevectors": 2, "frequency_cm-1": 31, "speed_km_per_s": 4.8, "lifetime_ps": 160, "percent_of_heat": 4.1}, {"branch": 2, "at": "q = (1/9, 1/7, 0)", "equivalent_wavevectors": 4, "frequency_cm-1": 50, "speed_km_per_s": 4.7, "lifetime_ps": 62, "percent_of_heat": 3.3}, {"branch": 2, "at": "q = (0, 1/7, 0)", "equivalent_wavevectors": 2, "frequency_cm-1": 40, "speed_km_per_s": 4.9, "lifetime_ps": 85, "percent_of_heat": 3.1}, {"branch": 3, "at": "q = (1/9, 0, 0)", "equivalent_wavevectors": 2, "frequency_cm-1": 51, "speed_km_per_s": 7.8, "lifetime_ps": 47, "percent_of_heat": 3.1}, {"branch": 2, "at": "q = (1/9, 1/7, 1/5)", "equivalent_wavevectors": 8, "frequency_cm-1": 62, "speed_km_per_s": 4.6, "lifetime_ps": 31, "percent_of_heat": 2.9}, {"branch": 1, "at": "q = (0, 0, 1/5)", "equivalent_wavevectors": 2, "frequency_cm-1": 38, "speed_km_per_s": 4.7, "lifetime_ps": 87, "percent_of_heat": 2.9}, {"branch": 2, "at": "q = (0, 0, 1/5)", "equivalent_wavevectors": 2, "frequency_cm-1": 40, "speed_km_per_s": 4.8, "lifetime_ps": 74, "percent_of_heat": 2.6}, {"branch": 3, "at": "q = (1/9, 0, 1/5)", "equivalent_wavevectors": 4, "frequency_cm-1": 83, "speed_km_per_s": 7.8, "lifetime_ps": 18, "percent_of_heat": 2.6}], "heat_capacity_weighted_anharmonic_linewidth_percent_of_frequency": 2.5, "cubic_forces_at_classical_thermal_displacements_percent_of_harmonic": 22, "four_phonon_percent_of_heat_carrying_phonons_scattering": 6, "tunnelling_percent_of_conductivity": 5}, "structure": {"cell": {"a": 5.814, "b": 5.898, "c": 8.241}, "sites": [["Mg", "4c", 0.25, 0.25, 0.25], ["Ga", "4a", 0, 0, 0], ["Ga", "4e", 0, 0.25, 0.6347], ["O", "8h", 0, 0.009, 0.2375], ["O", "8i", 0.2359, 0.25, 0.0003]], "relaxed_in": "r²SCAN", "starting_structure": "a calculated one from the Materials Project"}, "ground_state": {"method": "r²SCAN", "program": "dft", "energy_above_hull_meV_per_atom": 6, "magnetic_order": "none"}, "notes_on_the_results": {"notes": ["The conductivity would be 7% higher without four-phonon scattering, and unchanged in the relaxation-time approximation.", "Our own correction for the longest sound waves, which phono3py's mesh samples poorly, gives 16% of the conductivity.", "Tunnelling isn't calculated again for the mean values without four-phonon scattering, with one isotope of each element and in grains, but is held at 0.68 W/(m K).", "By the fitted force constants, the lowest optical mode at Γ is 147 cm⁻¹, moving the atoms mostly along a, with 87% of its kinetic energy on Ga (87% on Ga1); and the lowest mode of the waves that double the cell, at q = (1/2, 0, 1/2), is 112 cm⁻¹, moving the atoms mostly along b, with 76% of its kinetic energy on Ga (58% on Ga1 and 18% on Ga2) and 19% on O (12% on O2).", "A separate calculation of its harmonic spectrum, by frozen waves, found no imaginary mode at its own wavevectors.", "The remaining notes are on the crystal's structure and ground state.", "The crystal lies 6 meV per atom above another structure of this formula, one from OQMD in space group P4_122."]}, "run_times": {"this_property": ["Drawing of randomly displaced supercells: 3 s on 4 vCPUs (Intel Xeon).", "r²SCAN single point, 82 runs: from 9 s (56 atoms, 9 k-points) to 27 s (70 atoms, 12 k-points) on 16 vCPUs, summing to 18 min.", "r²SCAN single point, 22 runs: from 13 s (42 atoms, 9 k-points) to 21 s (42 atoms, 12 k-points) on 4 vCPUs (AMD EPYC), summing to 5.9 min.", "r²SCAN DFPT permittivity and Born charges with their ground state (14 atoms, 4×4×4 k-mesh, further k-points of its own for the field's response): 14 s on 16 vCPUs (AMD EPYC).", "phono3py and FourPhonon, phonon Boltzmann transport with three-phonon scattering and randomly sampled four-phonon processes, after a fit of force constants to given forces (14 atoms, 630 three-phonon q-points): 4.6 min on 16 vCPUs (AMD EPYC).", "Together these used 6.6 vCPU-hours."]}}